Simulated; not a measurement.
{"material": "P-43m Cu₃TaSe₄(110) on Pnma GeSe(001)", "family": "junctions of semiconductors and insulators", "design": {"substrate": "GeSe", "film": "Cu3TaSe4", "fit": 1}, "method": "One abrupt interface between two stoichiometric slabs in vacuum, at 0 K, with the film strained to the substrate. Indices are on the axes of each space group's standard setting. Each crystal was relaxed beforehand in r²SCAN+rVV10 in VASP. The learned potential PET-MAD ranked its faces and endings, and with D3 chose the arrangement, and but for magnetic metals and some other magnets set the film's thinning and inner displacements and each slab's far face, which DFT holds as they are. r²SCAN+rVV10 in our DFT code (PAW, 480 eV, dipole correction) relaxed up to 6 Å on each side of the interface, and the same atoms of each slab alone, for up to three pairs of endings. The values are those of the pair with the highest work of separation less the cost of its two cuts, which is the potential's less what the bare slabs gain in DFT. Band edges are those of the unstrained bulk crystals in HSE06, plus any spin–orbit shift from r²SCAN in VASP, lined up by the atoms' potentials in each slab's middle, and followed to the interface along any field there.", "check_against_measurements": {"summary": "The valence offsets were compared with published measurements on 103 pairs, whatever face was measured, and the conduction offsets on 40, many of them derived from measured gaps. They were 0.91 and 0.93 eV off (root mean square). Half of the valence offsets were within 0.38 eV, but 19 missed by over 1 eV, and the worst by 3.9 eV. Sorted afterwards, those with a face that is said to be made neutral by a partly filled plane, or with a warning of a field, did no better than predicting no change, and those with a gap of over 6 eV were about 1.2 eV off. The work and the dipole are unchecked. About a fifth of the library was added after this comparison: most of its magnets, ordered alloys and semimetals, every crystal of over 24 atoms, and those with Pr, Nd or a noble gas.", "properties": {"valence offset": {"bar": "missed, with a mean error in a change of 0.92 eV, against a bar of 0.35 and 1.76 for predicting no change", "least_change_taken_as_resolved": "0.95 eV"}, "conduction offset": {"bar": "missed, with a mean error in a change of 0.70 eV, against a bar of 0.35 and 1.42 for predicting no change", "least_change_taken_as_resolved": "0.95 eV"}}}, "warnings": ["Nothing tests how far the two crystals would react in time, or whether this interface could be grown. Other faces, endings or oxygen contents can give very different values."], "caution": "Some of these results are doubtful; see the notes after them.", "substrate": {"formula": "GeSe", "space_group": "Pnma", "lattice_lengths_A": [10.904, 3.785, 4.571], "face": "(001)", "cells_in_the_ending": 1, "outer_planes_before_relaxing": "Ge, Se₂ at 1.8 Å, Ge at 2.3 Å", "on_the_relaxed_bare_face": "each element's outermost atom lies at a depth of 0.0 Å for Ge and 1.3 Å for Se", "hse06_gap_eV": 1.33, "r2scan_rvv10_gap_without_spin_orbit_coupling_eV": 1.04, "spin_orbit_coupling_included": true, "bare_ionisation_energy_eV": 4.86, "bare_electron_affinity_eV": 3.53}, "film": {"formula": "Cu3TaSe4", "space_group": "P-43m", "lattice_lengths_A": [5.619, 5.619, 5.619], "face": "(110)", "cells_in_the_ending": 1, "outer_planes_before_relaxing": "CuSe, CuTaSe₂ at 2.0 Å (the cut goes through a plane of Cu₂Se₂, and leaves it partly filled, with CuSe)", "on_the_relaxed_bare_face": "each element's outermost atom lies at a depth of 0.0 Å for Se, 0.4 Å for Cu and 2.0 Å for Ta", "note": "The lattice lengths are the unstrained crystal's, and the bare levels the strained film's.", "hse06_gap_eV": 2.39, "r2scan_rvv10_gap_without_spin_orbit_coupling_eV": 1.74, "spin_orbit_coupling_included": true, "bare_ionisation_energy_eV": 5.7, "bare_electron_affinity_eV": 3.31}, "fit": "2 cells of Cu₃TaSe₄(110) on 2 of GeSe(001), with [1-10] along [010], in 82.6 Å² and 160 atoms; the film is strained by −3.0% and −4.7% in the plane and +3.3% along its normal", "values": {"valence_offset_eV": -0.3, "conduction_offset_eV": 0.76, "work_of_separation_J_per_m2": 0.5, "shortest_distance_across_A": 2.29, "interface_dipole_eV": 0.54, "alignment": "straddling (type I), with the lower conduction edge in GeSe and the higher valence edge in GeSe"}, "standard_errors": {}, "definitions": {"valence_offset_eV": "The film's valence edge less the substrate's.", "conduction_offset_eV": "The film's conduction edge less the substrate's.", "work_of_separation_J_per_m2": "The energy to part the interface into two relaxed slabs, with the film still strained.", "shortest_distance_across_A": "The shortest distance between an atom of the substrate and one of the film.", "interface_dipole_eV": "How far joining raises the film's levels against the substrate's, from where a common vacuum level puts them."}, "search": ["the learned potential PET-MAD, with D3's dispersion, relaxed 32 placings, and has a work of separation of 0.47 J/m² for this one", "GeSe ends, before relaxing and in one cell of its face, in Ge, Se₂ at 1.8 Å, Ge at 2.3 Å", "Cu₃TaSe₄ ends, before relaxing and in one cell of its face, in CuSe, CuTaSe₂ at 2.0 Å (the cut goes through a plane of Cu₂Se₂, and leaves it partly filled, with CuSe)"], "other_endings": [], "bonding": "shortest distance across 2.29 Å (Cu–Ge, the film's atom first); contacts within 1.17 times their covalent radii and 0.7 Å of both atoms' shortest: Cu–Ge 2.4 per nm² at 2.29–2.40 Å", "structure": {"cell_A": [[7.571, 0.0, 0.0], [0.0, 10.904, 0.0], [0.0, 0.0, 60.48]], "symbols": "Ge Se Se Ge Ge Se Se Ge Ge Se Se Ge Ge Se Se Ge Ge Se Se Ge Ge Se Se Ge Ge Se Se Ge Ge Se Se Ge Ge Se Se Ge Ge Se Se Ge Ge Se Se Ge Ge Se Se Ge Ge Se Se Ge Ge Se Se Ge Ge Se Se Ge Ge Se Se Ge Ge Se Se Ge Ge Se Se Ge Ge Se Se Ge Ge Se Se Ge Se Cu Cu Ta Se Se Se Cu Cu Se Cu Ta Se Se Se Cu Cu Se Cu Ta Se Se Se Cu Cu Se Cu Ta Se Se Se Cu Cu Se Cu Ta Se Se Cu Se Se Cu Cu Ta Se Se Se Cu Cu Se Cu Ta Se Se Se Cu Cu Se Cu Ta Se Se Se Cu Cu Se Cu Ta Se Se Se Cu Cu Se Cu Ta Se Se Cu Se", "substrate_atoms": 80, "positions_from_the_learned_potential_A": [[2.84, 0.51, 7.76], [0.95, 1.53, 9.12], [2.84, 9.2, 9.04], [0.94, 4.1, 9.58], [0.94, 9.58, 10.72], [2.84, 3.81, 11.25], [0.95, 7.09, 11.33], [2.84, 1.29, 11.9], [2.84, 6.82, 13.03], [0.95, 1.61, 13.59], [2.84, 9.29, 13.69], [0.95, 4.11, 14.17], [0.95, 9.56, 15.4], [2.84, 3.84, 15.88], [0.95, 7.06, 15.98], [2.84, 1.34, 16.46], [2.84, 6.8, 17.68], [0.95, 1.61, 18.16], [2.84, 9.29, 18.27], [0.95, 4.11, 18.75], [0.95, 9.56, 19.97], [2.84, 3.84, 20.45], [0.95, 7.06, 20.55], [2.84, 1.34, 21.03], [2.84, 6.8, 22.25], [0.95, 1.61, 22.73], [2.84, 9.29, 22.84], [0.95, 4.11, 23.32], [0.95, 9.56, 24.54], [2.84, 3.84, 25.02], [0.97, 7.12, 25.23], [2.84, 1.31, 25.57], [2.86, 6.73, 26.91], [0.96, 1.5, 27.26], [2.88, 9.22, 27.94], [0.97, 3.98, 27.79], [0.91, 9.31, 29.57], [2.79, 3.52, 29.49], [0.93, 6.74, 29.62], [2.87, 5.61, 30.97], [6.62, 0.51, 7.76], [4.73, 1.53, 9.12], [6.62, 9.2, 9.04], [4.73, 4.1, 9.58], [4.73, 9.58, 10.72], [6.62, 3.81, 11.25], [4.73, 7.09, 11.33], [6.62, 1.29, 11.9], [6.63, 6.82, 13.03], [4.73, 1.61, 13.59], [6.62, 9.29, 13.69], [4.73, 4.11, 14.17], [4.73, 9.56, 15.4], [6.62, 3.84, 15.88], [4.73, 7.06, 15.98], [6.62, 1.34, 16.46], [6.62, 6.8, 17.68], [4.73, 1.61, 18.16], [6.62, 9.29, 18.27], [4.73, 4.11, 18.75], [4.73, 9.56, 19.97], [6.62, 3.84, 20.45], [4.73, 7.06, 20.55], [6.62, 1.34, 21.03], [6.62, 6.8, 22.25], [4.73, 1.61, 22.73], [6.62, 9.29, 22.84], [4.73, 4.11, 23.32], [4.73, 9.56, 24.54], [6.62, 3.84, 25.02], [4.72, 7.1, 25.21], [6.63, 1.32, 25.57], [6.63, 6.76, 26.89], [4.73, 1.48, 27.28], [6.61, 9.24, 27.77], [4.71, 3.94, 27.83], [4.83, 9.16, 29.51], [6.67, 3.49, 29.47], [4.78, 6.67, 29.56], [6.67, 5.58, 30.76], [3.55, 3.27, 52.72], [5.47, 4.42, 52.16], [3.37, 7.4, 50.7], [3.33, 4.67, 50.7], [5.39, 6.08, 50.53], [1.37, 6.07, 50.71], [7.13, 3.28, 48.56], [1.42, 4.82, 48.63], [5.2, 4.71, 48.55], [3.29, 3.29, 48.68], [7.13, 7.4, 46.54], [7.14, 4.65, 46.54], [1.56, 6.06, 46.54], [5.14, 6.07, 46.54], [3.36, 3.28, 44.46], [5.25, 4.75, 44.49], [1.46, 4.75, 44.49], [7.14, 3.28, 44.52], [3.35, 7.4, 42.44], [3.35, 4.65, 42.44], [5.34, 6.06, 42.44], [1.35, 6.07, 42.44], [7.14, 3.28, 40.36], [1.46, 4.75, 40.39], [5.25, 4.75, 40.39], [3.36, 3.28, 40.42], [7.13, 7.4, 38.34], [7.14, 4.65, 38.33], [1.56, 6.06, 38.33], [5.14, 6.07, 38.34], [3.46, 3.21, 36.28], [5.24, 4.78, 36.35], [1.5, 4.65, 36.3], [7.11, 3.26, 36.33], [2.84, 7.28, 34.32], [3.5, 4.55, 34.24], [5.12, 6.38, 34.56], [1.26, 5.54, 34.06], [5.81, 5.02, 32.82], [4.39, 3.16, 32.45], [3.55, 8.73, 52.72], [5.47, 9.87, 52.16], [3.37, 1.95, 50.7], [3.33, 10.13, 50.7], [5.39, 0.63, 50.53], [1.37, 0.61, 50.71], [7.13, 8.73, 48.56], [1.42, 10.27, 48.63], [5.2, 10.16, 48.55], [3.29, 8.74, 48.68], [7.13, 1.94, 46.54], [7.14, 10.11, 46.54], [1.56, 0.61, 46.54], [5.14, 0.62, 46.54], [3.36, 8.73, 44.46], [5.25, 10.2, 44.49], [1.46, 10.21, 44.49], [7.14, 8.73, 44.52], [3.35, 1.94, 42.44], [3.35, 10.11, 42.44], [5.34, 0.61, 42.44], [1.35, 0.62, 42.44], [7.14, 8.73, 40.36], [1.46, 10.2, 40.39], [5.25, 10.21, 40.39], [3.36, 8.73, 40.42], [7.13, 1.94, 38.34], [7.14, 10.11, 38.33], [1.56, 0.61, 38.33], [5.14, 0.62, 38.34], [3.17, 8.74, 36.25], [5.17, 10.09, 36.24], [1.4, 10.37, 36.25], [7.15, 8.74, 36.31], [3.8, 1.78, 34.35], [3.16, 10.0, 34.15], [5.41, 0.04, 33.84], [1.52, 0.84, 34.29], [4.59, 9.8, 31.8], [2.59, 8.6, 32.26]], "relaxed_positions_A": [[2.84, 0.51, 7.76], [0.95, 1.53, 9.12], [2.84, 9.2, 9.04], [0.94, 4.1, 9.58], [0.94, 9.58, 10.72], [2.84, 3.81, 11.25], [0.95, 7.09, 11.33], [2.84, 1.29, 11.9], [2.84, 6.82, 13.03], [0.95, 1.61, 13.59], [2.84, 9.29, 13.69], [0.95, 4.11, 14.17], [0.95, 9.56, 15.4], [2.84, 3.84, 15.88], [0.95, 7.06, 15.98], [2.84, 1.34, 16.46], [2.84, 6.8, 17.68], [0.95, 1.61, 18.16], [2.84, 9.29, 18.27], [0.95, 4.11, 18.75], [0.95, 9.56, 19.97], [2.84, 3.84, 20.45], [0.95, 7.06, 20.55], [2.84, 1.34, 21.03], [2.84, 6.8, 22.25], [0.95, 1.61, 22.73], [2.84, 9.29, 22.84], [0.95, 4.11, 23.32], [0.95, 9.56, 24.54], [2.84, 3.84, 25.02], [0.96, 7.12, 25.25], [2.84, 1.33, 25.57], [2.86, 6.75, 26.92], [0.95, 1.54, 27.26], [2.89, 9.25, 27.94], [0.97, 4.02, 27.78], [0.88, 9.3, 29.56], [2.79, 3.52, 29.49], [0.93, 6.73, 29.57], [2.86, 5.63, 30.98], [6.62, 0.51, 7.76], [4.73, 1.53, 9.12], [6.62, 9.2, 9.04], [4.73, 4.1, 9.58], [4.73, 9.58, 10.72], [6.62, 3.81, 11.25], [4.73, 7.09, 11.33], [6.62, 1.29, 11.9], [6.63, 6.82, 13.03], [4.73, 1.61, 13.59], [6.62, 9.29, 13.69], [4.73, 4.11, 14.17], [4.73, 9.56, 15.4], [6.62, 3.84, 15.88], [4.73, 7.06, 15.98], [6.62, 1.34, 16.46], [6.62, 6.8, 17.68], [4.73, 1.61, 18.16], [6.62, 9.29, 18.27], [4.73, 4.11, 18.75], [4.73, 9.56, 19.97], [6.62, 3.84, 20.45], [4.73, 7.06, 20.55], [6.62, 1.34, 21.03], [6.62, 6.8, 22.25], [4.73, 1.61, 22.73], [6.62, 9.29, 22.84], [4.73, 4.11, 23.32], [4.73, 9.56, 24.54], [6.62, 3.84, 25.02], [4.72, 7.11, 25.22], [6.62, 1.33, 25.57], [6.62, 6.76, 26.92], [4.73, 1.51, 27.28], [6.61, 9.25, 27.73], [4.71, 3.96, 27.83], [4.84, 9.16, 29.53], [6.67, 3.49, 29.46], [4.77, 6.66, 29.53], [6.66, 5.59, 30.76], [3.55, 3.26, 52.72], [5.46, 4.41, 52.15], [3.37, 7.39, 50.7], [3.32, 4.66, 50.7], [5.39, 6.07, 50.52], [1.36, 6.05, 50.7], [7.13, 3.27, 48.55], [1.42, 4.81, 48.63], [5.2, 4.7, 48.55], [3.29, 3.28, 48.68], [7.12, 7.39, 46.54], [7.13, 4.64, 46.54], [1.55, 6.05, 46.54], [5.13, 6.06, 46.54], [3.35, 3.27, 44.46], [5.24, 4.74, 44.49], [1.46, 4.74, 44.49], [7.13, 3.27, 44.52], [3.34, 7.39, 42.44], [3.34, 4.64, 42.43], [5.34, 6.05, 42.43], [1.35, 6.06, 42.44], [7.13, 3.27, 40.35], [1.45, 4.74, 40.38], [5.24, 4.74, 40.38], [3.35, 3.27, 40.41], [7.12, 7.39, 38.33], [7.13, 4.64, 38.33], [1.55, 6.05, 38.33], [5.13, 6.06, 38.33], [3.45, 3.18, 36.27], [5.22, 4.75, 36.35], [1.51, 4.62, 36.3], [7.12, 3.25, 36.32], [2.95, 7.29, 34.29], [3.5, 4.56, 34.24], [5.19, 6.35, 34.55], [1.29, 5.61, 34.11], [5.82, 4.98, 32.8], [4.34, 3.2, 32.4], [3.55, 8.71, 52.72], [5.46, 9.86, 52.15], [3.37, 1.94, 50.7], [3.32, 10.12, 50.7], [5.39, 0.62, 50.52], [1.36, 0.6, 50.7], [7.13, 8.72, 48.55], [1.42, 10.26, 48.63], [5.2, 10.15, 48.55], [3.29, 8.73, 48.68], [7.12, 1.93, 46.54], [7.13, 10.1, 46.54], [1.55, 0.6, 46.54], [5.13, 0.6, 46.54], [3.35, 8.72, 44.46], [5.24, 10.19, 44.49], [1.46, 10.19, 44.49], [7.13, 8.72, 44.52], [3.34, 1.93, 42.44], [3.34, 10.1, 42.43], [5.34, 0.6, 42.43], [1.35, 0.6, 42.44], [7.13, 8.72, 40.35], [1.45, 10.19, 40.38], [5.24, 10.19, 40.38], [3.35, 8.72, 40.41], [7.12, 1.93, 38.33], [7.13, 10.1, 38.33], [1.55, 0.6, 38.33], [5.13, 0.6, 38.33], [3.19, 8.72, 36.24], [5.18, 10.07, 36.23], [1.41, 10.33, 36.25], [7.14, 8.73, 36.31], [3.7, 1.79, 34.26], [3.16, 10.02, 34.16], [5.39, 0.1, 33.85], [1.46, 0.8, 34.27], [4.64, 9.83, 31.81], [2.65, 8.62, 32.24]], "largest_force_eV_per_A": 0.048}, "notes_on_the_results": {"warnings": ["In the slab of Cu₃TaSe₄, the elements' potentials have shifted from the bulk's by amounts that differ by 0.27 eV, and their mean places its edges.", "Cu₃TaSe₄'s bare levels, and so the dipole, are those of its partly filled plane, and may be far from a real surface's. So may the line-up, where the crystals hardly bond.", "The joined cell has rearranged, moving an atom of Ge in GeSe by 1.4 Å, and another search could end elsewhere.", "The calculated cell of GeSe differs in shape from its measured one by over 5%, so the fit and the strains may not be the real crystal's.", "Alone, the slab of Cu₃TaSe₄ has rearranged, moving an atom of Cu by 2.1 Å. Its bare levels are that slab's, and the work is measured against it."]}, "run_times": ["structure search with the learned potential PET-MAD and D3 (160 atoms): 224 s on 16 vCPUs (AMD EPYC).", "r²SCAN+rVV10 potentials and edges of a bulk crystal in our DFT code, 2 runs (8 atoms): 5 to 7 s each on 16 vCPUs (AMD EPYC).", "HSE06 band edges of a bulk crystal in our DFT code, 2 runs (8 atoms): 10 to 12 s each on 16 vCPUs (AMD EPYC).", "r²SCAN+rVV10 relaxation of a slab in our DFT code, 3 runs (80 to 160 atoms): 100 to 668 s each on 16 vCPUs (Intel Xeon).", "r²SCAN+rVV10 single point of a slab in our DFT code, 3 runs (80 to 160 atoms): 86 to 454 s each on 16 vCPUs (Intel Xeon)."]}